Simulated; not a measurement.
{"formula": "CoNiPd", "space_group": "C2/m", "property": "relaxed structure and formation energy", "method": {"name": "r²SCAN", "program": "dft", "known_error": "On magnetic metals in our tests, it missed measured formation enthalpies by 0.08 eV per atom and volumes by 2% on average. Its competing phases and elements may have used any of our builds. Put on one zero, their energies agreed within 0.13 meV per atom in nine of ten, but about one magnetic run in fifty ended in another state."}, "notes": ["A learned potential took the relaxation's first steps, and DFT finished it. No distortion of lower symmetry was looked for, except any that an order of spins or orbitals brings, so the crystal may be unstable against one.", "The hull is built from a list of measured and predicted phases of these elements, in the same method. Most of those were relaxed by a learned potential and then loosely by DFT, which in a few left the potential's cell as it was.", "In our tests the cohesive energies of 22 transition metals missed by 0.4 eV per atom on average, and a compound carries its elements' errors in proportion.", "The states at the Fermi level are averaged over about 0.1 eV.", "The formation energy is relative to ferromagnetic fcc Co (lower in r²SCAN than its usual form), ferromagnetic fcc Ni and fcc Pd (ferromagnetic in r²SCAN, unlike the real metal; the moments lower that metal by about 10 meV per Pd atom).", "Our list of phases has no other structure of this formula, so none was compared.", "r²SCAN puts the magnetic metals Cr, Fe and Co too low in energy beside many of their compounds, so one that has been made can seem unstable, most of all where that element is among its competing phases. In our tests, the formation energies of CoSb, Co₂P, Zr₂Co, HfCo₂, FeGe, FeSi and Cr₃Si lay about 0.1 to 0.2 eV per atom above measured ones, but those of Pt's alloys with Cr or Fe (CrPt₃, FePt, FePt₃ and Fe₃Pt) lay about as far below.", "r²SCAN can give a metal moments that are too large, or that the real one lacks, and can choose the wrong order."], "values": {"formation_energy_eV_per_atom": 0.026, "energy_above_hull_meV_per_atom": 51, "cohesive_energy_eV_per_atom": 4.47, "band_gap_eV": 0.0, "states_at_fermi_level_per_eV_per_atom": 0.77, "unenhanced_sommerfeld_coefficient_mJ_per_K2_per_mol_of_atoms": 1.82, "density_g_per_cm3": 10.15, "volume_Å3_per_atom": 12.22, "magnetic_order": "ferromagnetic", "kind_of_order_is_decided_in_this_method": true, "net_moment_μB_per_formula_unit": 3.04, "dimensions_of_bonding": 3, "is_polar": false, "nearest_neighbours_Å": {"Co–Co": 2.29, "Co–Ni": 2.47, "Ni–Pd": 2.58}, "neighbours": {"Co": "4 Co (1 at 2.29, 2 at 2.60 and 1 at 2.94 Å), 4 Ni (2 at 2.47 and 2 at 2.49 Å) and 4 Pd (2 at 2.59 and 2 at 2.60 Å) [cuboctahedron]", "Ni": "4 Co (2 at 2.47 and 2 at 2.49 Å), 4 Pd (1 at 2.58 and 3 at 2.65 Å) and 4 Ni at 2.60 Å [cuboctahedron]", "Pd": "4 Ni (1 at 2.58 and 3 at 2.65 Å), 4 Co (2 at 2.59 and 2 at 2.60 Å) and 4 Pd (2 at 2.60 and 2 at 2.75 Å) [cuboctahedron]"}, "lowest_mixture_of_other_formulas": [{"formula": "CoNi", "space_group": "Pmma", "share_of_atoms": 0.518, "formation_energy_eV_per_atom": -0.024, "structure_is_from": "our own calculations"}, {"formula": "Co2NiPd6", "space_group": "Fmmm", "share_of_atoms": 0.333, "formation_energy_eV_per_atom": -0.027, "structure_is_by_analogy": true}, {"formula": "NiPd3", "space_group": "P4/mmm", "share_of_atoms": 0.148, "formation_energy_eV_per_atom": -0.023, "structure_is_by_analogy": true}], "energy_above_that_mixture_meV_per_atom": 51}, "structure": {"cell": {"a": 11.09, "b": 2.604, "c": 5.231, "beta": 104}, "sites": [["Co", "4i", 0.0004, 0, 0.2187], ["Ni", "4i", 0.3351, 0, 0.9194], ["Pd", "4i", 0.343, 0, 0.4164]], "relaxed_in": "r²SCAN", "before_relaxation": {"source": "a calculated one from the Alexandria database", "space_group": "C2/m", "cell": {"a": 11.144, "b": 2.631, "c": 5.309, "beta": 104.08}, "sites": [["Co", "4i", 0.0009, 0, 0.2195], ["Ni", "4i", 0.3366, 0, 0.9204], ["Pd", "4i", 0.3432, 0, 0.4161]]}}, "run_times": {"relaxation_and_ground_state": ["The learned potential PET-OMat, first guess at the structure, which DFT may not use (6 atoms): 9 s on 4 vCPUs (AMD EPYC).", "r²SCAN single point, 8 runs (6 atoms): from 12 s (135 k-points, spin-polarised) to 50 s (600 k-points, spin-polarised, light settings) on 4 vCPUs (AMD EPYC), summing to 3.4 min.", "r²SCAN single point, 20 runs (spin-polarised): from 10 s (6 atoms, 784 k-points, light settings) to 53 s (12 atoms, 392 k-points, light settings) on 16 vCPUs (AMD EPYC), summing to 6.4 min.", "r²SCAN relaxation, 6 runs (spin-polarised): from 18 s (6 atoms, 525 k-points, 6 steps) to 1.9 min (12 atoms, 294 k-points, 16 steps) on 16 vCPUs (AMD EPYC), summing to 4.2 min.", "r²SCAN single point, 4 runs (12 atoms, 384 k-points, spin-polarised, light settings): 73 s to 7.1 min each on 16 vCPUs (AMD EPYC), summing to 15 min.", "r²SCAN single point with band energies, 2 runs (6 atoms, 1,280 k-points, spin-polarised): 24 s (bands at 404 k-points) and 26 s (bands at 403 k-points) on 16 vCPUs (AMD EPYC).", "Together these used 7.3 vCPU-hours."]}}